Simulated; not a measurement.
{"formula": "Ce2HfVN5", "space_group": "Cmc2_1", "property": "plasma frequency and Fermi velocity", "method": {"name": "r²SCAN", "program": "The DFT code and BoltzTraP2 26.3.1", "known_error": "In our tests on 28 metals, its plasma frequencies missed the measured ones by 13% in the median and were mostly too high, most of all in the magnets Fe and FeSn, at 1.7 and 2.6 times the measured."}, "notes": ["BoltzTraP2 interpolated the bands from 2877 irreducible k-points. The sums over the Fermi surface are at 300 K, without spin–orbit coupling. The plasma frequency is Drude's, unscreened. All electrons are taken to have one mean free path λ, which isn't calculated. Correlations that make electrons heavier are left out.", "These are the figures of the magnetic order that is given, and can change much with that order.", "Where Ce's 4f states lie at the Fermi level, their correlation can make the real velocity and plasma frequency far lower.", "The remaining notes are on the crystal's structure and ground state.", "r²SCAN leaves the 4f electron of trivalent Ce at the Fermi level, which can make an insulator a metal. A partly filled 4f shell has several states in r²SCAN, and a calculation can end in one that is up to 0.1 eV per atom above the lowest.", "r²SCAN can give a metal moments that are too large, or that the real one lacks, and can choose the wrong order."], "values": {"plasma_frequency_eV": 1.44, "rms_fermi_velocity_1e5_m_per_s": 1.38, "resistivity_times_mean_free_path_1e-16_ohm_m2": 41.5, "lowest_plasma_frequency_eV": 0.54, "highest_plasma_frequency_eV": 1.95, "resistivity_times_mean_free_path_along_best_axis_1e-16_ohm_m2": 21.6, "resistivity_times_mean_free_path_along_worst_axis_1e-16_ohm_m2": 130, "spin_polarisation_of_current_percent": 5}, "structure": {"cell": {"a": 3.341, "b": 13.362, "c": 10.349}, "sites": [["Ce", "4a", 0, 0.1108, 0], ["Ce", "4a", 0, 0.1435, 0.392], ["Hf", "4a", 0, 0.21, 0.6831], ["V", "4a", 0, 0.4828, 0.2282], ["N", "4a", 0, 0.0442, 0.6505], ["N", "4a", 0, 0.2837, 0.0347], ["N", "4a", 0, 0.3152, 0.3131], ["N", "4a", 0, 0.3702, 0.6891], ["N", "4a", 0, 0.4909, 0.899]], "relaxed_in": "r²SCAN", "starting_structure": "a calculated one from the Alexandria database"}, "ground_state": {"method": "r²SCAN", "program": "dft", "energy_above_hull_meV_per_atom": 58, "magnetic_order": "ferromagnetic"}, "notes_on_the_results": {"notes": ["The plasma frequency is 1.95 eV along a, 1.44 along c and 0.54 along b, with a root mean square of 1.44.", "The resistivity times λ is 21.6 × 10⁻¹⁶ Ω m² along a, 54.3 along c and 130 along b, with a harmonic mean of 41.5.", "The mean plasma frequency is 1.04 eV for the majority spin and 0.99 eV for the minority spin, which add in squares. In these sums the two spins have 0.49 and 0.04 states per eV and atom, with root-mean-square velocities of 1.04 and 3.66 × 10⁵ m/s. With one relaxation time, the current's spin polarisation is 5%, in favour of the majority spin."]}, "run_times": {"this_property": ["r²SCAN single point with band energies, 14 runs (18 atoms, 432 k-points, spin-polarised): from 64 s (bands at 576 k-points) to 3.9 min (bands at 320 k-points) on 16 vCPUs, summing to 33 min.", "BoltzTraP2, band interpolation and Boltzmann transport, 5 runs (18 atoms, 14 bands): from 6 s (88 irreducible k-points) to 63 s (2,877 irreducible k-points) on 4 vCPUs (AMD EPYC), summing to 95 s.", "Together these used 9.0 vCPU-hours."]}}